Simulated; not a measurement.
{"formula": "KCo(HCO2)3", "space_group": "C2/c", "property": "Bader charges", "method": {"name": "r²SCAN+U (U = 2.3 eV on Co), with Bader's analysis of the density", "program": "our DFT code", "known_error": "In our tests on over 100 crystals, our DFT code's and VASP's mean charges of an element differed by 0.01 e in the median, and by about 0.3 e at most, in perchlorates, where our DFT code's match a calculation with all the electrons."}, "notes": ["A Bader charge is not an oxidation state: in a salt it's usually smaller, and in an alloy it also counts how the atoms share the space.", "Our own script averages the atoms' charges, and gives any maximum of the density on a bond between two like atoms of a non-metal or metalloid to those atoms.", "The remaining notes are on the crystal's structure and ground state.", "In our tests on oxides, the gap in r²SCAN with a U missed measured ones by 0.5 eV on average, and was about as often too wide as too narrow.", "r²SCAN+U can choose the wrong magnetic order, or give one to a crystal that really has none."], "caution": "The crystal's structure or ground state is in some doubt; see the notes after the results.", "values": {"mean_charges_e": {"K": 0.89, "Co": 1.49, "H": 0.04, "C": 1.73, "O": -1.28}, "mean_basin_volumes_Å3": {"K": 19.6, "Co": 9.4, "H": 6.3, "C": 6.0, "O": 16.0}}, "structure": {"cell": {"a": 10.752, "b": 8.982, "c": 6.819, "beta": 94.53}, "sites": [["K", "4e", 0, 0.1019, 0.25], ["Co", "4c", 0.25, 0.25, 0], ["H", "4e", 0, 0.6206, 0.25], ["H", "8f", 0.1179, 0.4492, 0.4789], ["C", "4e", 0, 0.7434, 0.25], ["C", "8f", 0.1794, 0.4442, 0.3567], ["O", "8f", 0.07, 0.1912, 0.8785], ["O", "8f", 0.1653, 0.3336, 0.2451], ["O", "8f", 0.2452, 0.9503, 0.6585]], "relaxed_in": "r²SCAN+U (U = 2.3 eV on Co)", "starting_structure": "a measured one from the Crystallography Open Database"}, "ground_state": {"method": "r²SCAN+U", "program": "our DFT code", "energy_above_hull_meV_per_atom": 117, "magnetic_order": "ferromagnetic", "kind_of_order_is_decided_in_this_method": false}, "notes_on_the_results": {"notes": ["The remaining notes are on the crystal's structure and ground state.", "The lowest calculated mixture of competing phases rests on the fitted energy of Co, with which that metal's compounds are usually off by 0.1 eV for each of its atoms, and seldom by over 0.3. Alloys and other metal-rich compounds of Co are left out in r²SCAN+U, and one of them might lower the mixture.", "The magnetic order is undecided, since the lowest states are too close to rank with confidence.", "The gap depends on the order: in r²SCAN+U and on the same k-points, another state, with opposed spins and no net moment, has a gap that is 0.14 eV wider."]}, "run_times": {"this_property": ["Our DFT code, r²SCAN+U single point with Bader charges (28 atoms, 144 k-points, spin-polarised): 46 s on 16 vCPUs (AMD EPYC)."]}}